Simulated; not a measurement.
{"formula": "BaSrMg2In2", "space_group": "P-3m1", "property": "electric field gradients and quadrupole couplings", "method": {"name": "r²SCAN", "program": "dft", "known_error": "In our tests on 74 crystals, 83 quadrupole couplings of various elements lay typically 10% from the measured ones, and within 25% four times in five, though small ones can be far off."}, "notes": ["The gradients are for atoms at rest. Vzz is the tensor's principal value of largest size. A coupling is the size of eQVzz/h, for the isotope's tabulated quadrupole moment Q (Stone, IAEA, INDC(NDS)-0833, 2021).", "Spin–orbit coupling is left out, which can move the gradients at and beside In. In our tests it moved some heavy elements' by next to nothing, and Bi's in Bi₂Se₃ by over half."], "caution": "Some of these results are doubtful; see the notes after them.", "structure": {"cell": {"a": 5.208, "c": 8.417}, "sites": [["Ba", "1a", 0, 0, 0], ["Sr", "1b", 0, 0, 0.5], ["Mg", "2d", "1/3", "2/3", 0.3015], ["In", "2d", "1/3", "2/3", 0.7126]], "relaxed_in": "r²SCAN", "starting_structure": "a calculated one from the Alexandria database"}, "values": {"sites": {"Ba": {"Vzz_1e21_V_per_m2": -3.2, "asymmetry": 0.0, "isotope": "137Ba", "quadrupole_coupling_size_MHz": 18.3, "highest_NQR_line_MHz": 9.13}, "Sr": {"Vzz_1e21_V_per_m2": 1.89, "asymmetry": 0.0, "isotope": "87Sr", "quadrupole_coupling_size_MHz": 13.9, "highest_NQR_line_MHz": 2.32}, "Mg": {"Vzz_1e21_V_per_m2": 1.54, "asymmetry": 0.0, "isotope": "25Mg", "quadrupole_coupling_size_MHz": 7.42, "highest_NQR_line_MHz": 2.22}, "In": {"Vzz_1e21_V_per_m2": 13.7, "asymmetry": 0.0, "Vzz_axis": "along c", "isotope": "115In", "quadrupole_coupling_size_MHz": 255, "highest_NQR_line_MHz": 42.5}}}, "ground_state": {"method": "r²SCAN", "program": "dft", "energy_above_hull_meV_per_atom": 35, "magnetic_order": "none"}, "notes_on_the_results": {"notes": ["By Löwdin's projections, In's p orbital along the axis of Vzz holds 0.85 electrons, and the two across it 1.05 each on average. These counts move charge from anions to cations, so they compare only between sites with like neighbours, and to about 0.03 electron. In our tests such counts followed large changes of a gradient, but not always those of about 10%.", "At Ba, Sr and Mg, a coarser mesh of k-points may change the gradient by up to a quarter, or by 0.04 × 10²¹ V/m² where it is small."]}, "run_times": {"this_property": ["r²SCAN single point with electric field gradients (6 atoms, 2,430 k-points): 9 s on 16 vCPUs (AMD EPYC).", "r²SCAN single point with electric field gradients (6 atoms, 1,176 k-points): 20 s on 4 vCPUs (AMD EPYC).", "r²SCAN single point (6 atoms, 450 k-points): 16 s on 4 vCPUs (AMD EPYC).", "Together these used 4.8 vCPU-minutes."]}}